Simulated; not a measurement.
{"formula": "Ti2AlSi2", "space_group": "P4/mbm", "property": "orbital make-up of the electronic states", "method": {"name": "r²SCAN, with Löwdin's projections of the states", "program": "our DFT code", "known_error": "In our tests on 61 crystals, our DFT code and VASP agreed within 0.05 eV on a centre and 1 point on a share nine times in ten, but another choice of orbitals often changes a share by 10 to 60% of itself, and typically moves a centre by 0.1 eV, or by 0.3 for an early metal's d and 0.7 for a metal's p."}, "notes": ["Our DFT code projects the states on free atoms' orbitals, made orthogonal by Löwdin's method, and our own script averages over energy, so counts and shares are approximate.", "A shell's centre is the mean energy of the middle 80% of its filled states, over all its element's atoms, and its marks are the means around their 10% and 90% points. Its count includes its share of the bonds, so a formally empty shell has one too.", "Energies are from the Fermi level, and states are counted down to −17 eV. A shell may have gaps between its marks, so its centre is a mean and needn't be a level. Weight in a distant band can pull a mark far out, and the centre too.", "Densities of states are of both spins, and are converged to about 5%, except beside narrow peaks and in dips. Those at the Fermi level are averaged over about 0.1 eV, so beside a steep edge they take in its tail.", "The rest of the states lies in shells that aren't named, such as most elements' outer s, or in no orbital, as between the atoms. Most metals' empty p shells aren't projected on, so their neighbours' counts and shares take in part of that weight."], "caution": "The crystal's structure or ground state is in some doubt; see the notes after the results.", "values": {"filled_shells": {"Ti 3d": {"electrons_per_atom": 3.1, "centre_eV": -2.01, "lower_mark_eV": -5.8, "upper_mark_eV": -0.3}, "Al 3p": {"electrons_per_atom": 2.3, "centre_eV": -4.45, "lower_mark_eV": -9.6, "upper_mark_eV": -1.5}, "Si 3p": {"electrons_per_atom": 3.0, "centre_eV": -4.03, "lower_mark_eV": -7.8, "upper_mark_eV": -1.4}}, "states_at_the_fermi_level_per_eV_per_atom": 0.51, "mean_states_per_eV_per_atom_in_ranges_from_the_fermi_level": {"−1.5 to 0 eV": 0.5, "−0.3 to 0 eV": 0.6, "0 to 0.3 eV": 0.71, "0 to 1.5 eV": 0.5}, "shares_at_the_fermi_level_percent": {"Ti 3d": 80, "Si 3p": 7, "Al 3p": 5, "the rest": 8}, "states_at_the_fermi_level_per_eV_per_atom_of_its_element": {"Ti 3d": 1.02, "Al 3p": 0.12, "Si 3p": 0.087}}, "structure": {"cell": {"a": 6.475, "c": 3.538}, "sites": [["Ti", "4g", 0.1687, 0.6687, 0], ["Al", "2b", 0, 0, 0.5], ["Si", "4h", 0.371, 0.871, 0.5]], "relaxed_in": "r²SCAN", "starting_structure": "a calculated one from the Alexandria database"}, "ground_state": {"method": "r²SCAN", "program": "our DFT code", "energy_above_hull_meV_per_atom": 71, "magnetic_order": "ferromagnetic"}, "notes_on_the_results": {"notes": ["Within 1.5 eV of the Fermi level the density of states, per eV and atom and averaged over about 0.1 eV, is highest (0.81) at +0.25 eV. It stays above half of that from −0.88 to +0.72 eV. Within 1.5 eV of the Fermi level it is lowest (0.24) at +1.00 eV.", "The remaining notes are on the crystal's structure and ground state.", "DFT often gives a metal weak moments that the real one lacks, so this one's may not be real."]}, "run_times": {"this_property": ["Our DFT code, r²SCAN single point with density of states (10 atoms, 360 k-points, 1,900-point k-mesh for the density of states, spin-polarised): 36 s on 16 vCPUs (Intel Xeon)."]}}